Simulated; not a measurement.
{"formula": "Ga2GeTe", "space_group": "I-42d", "property": "point defect", "of": {"defect": "Ge vacancy"}, "method": {"name": "HSE06 supercell at one k-point, with the atoms held where r²SCAN+rVV10 left them after a search in PBEsol, and corrected for its size", "program": "VASP 6.6.1, with our DFT code for the band gap and the permittivities, our DFT code for the step to the valence-band top, and pydefect 0.10.1 for the correction", "known_error": "Seven anion vacancies' levels were 0.5 eV from measured ones on average. Any check of this hybrid's levels against measurement, here or in the notes, used r²SCAN's step from the supercell's highest filled level to the valence-band top. None was repeated with the hybrid's own step, which is used here. That step is calculated in our DFT code, and is taken to be the same in VASP."}, "notes": ["Charges from +4 to −4 were calculated, in a supercell of 48 atoms whose images lie 11.1 Å apart. There, at one mean-value k-point, away from Γ, VASP relaxed 24 defect structures with PBEsol, and then, with r²SCAN+rVV10, the best at each charge that the defect held. A relaxation stops, often at its first step in the second functional, once it is predicted to gain under 4 meV more in the first or 8 meV in the second, and that gain is counted. One that runs out of steps may have up to 50 meV left. The size correction (after Kumagai and Oba) uses a static permittivity of 15.7 to 16.3 by axis.", "Only the nearest neighbours are listed, so longer bonds may be left out.", "The remaining notes are on the crystal's structure and ground state.", "Without spin–orbit coupling, a narrow gap in r²SCAN+rVV10 of a compound of Sb, Te, Hg or Tl can be too wide as well as too narrow.", "With spin–orbit coupling a gap in r²SCAN+rVV10 is usually too narrow, so it needn't be nearer the real one than the gap without."], "caution": "Some of these results are doubtful; see the notes after them.", "structure": {"cell": {"a": 5.934, "c": 11.879}, "sites": [["Ga", "8d", 0.2056, 0.25, 0.125], ["Ge", "4a", 0, 0, 0], ["Te", "4b", 0, 0, 0.5]], "relaxed_in": "r²SCAN+rVV10", "starting_structure": "a calculated one from the Alexandria database"}, "values": {"host_band_gap_eV": 1.13, "stable_charges": [0, -1, -2], "transition_levels": [{"charges": "0/-1", "above_valence_band_eV": null, "below_conduction_band_eV": null}, {"charges": "-1/-2", "above_valence_band_eV": null, "below_conduction_band_eV": null}]}, "ground_state": {"method": "r²SCAN+rVV10", "program": "our DFT code", "energy_above_hull_meV_per_atom": 0, "magnetic_order": "none"}, "notes_on_the_results": {"notes": ["VASP then ran HSE06 on seven of the defect's structures and on the perfect cell, with the atoms held. Those are the states that were stable in r²SCAN or might become so, and the hybrid hasn't tested any other charge. The valence-band top is the perfect cell's highest level, moved by HSE06's own step from its k-point to the true top, and the gap of 1.1 eV is HSE06's by our DFT code. These values leave out spin–orbit coupling, which narrows the ground state's gap by 0.17 eV. The step from the perfect cell's highest filled level to the valence-band top is 0.43 eV, by two HSE06 runs in our DFT code on r²SCAN+rVV10's structures: the perfect supercell at its one k-point, and the crystal's own cell on a k-mesh. Having only one k-point shifts that level, usually downwards through the exact exchange, and counting the step from it cancels that error.", "A carrier is widely spread in the hybrid. In so small a cell its exchange with itself and the size correction then make its level too deep, so that isn't settled. In our tests such acceptors came out 0.15 to 0.35 eV deeper than measured.", "As the Fermi level rises through the gap, the defect's charge goes from 0 to −1, then −2. (0/−1) isn't settled, and came out 0.41 eV above the valence-band top and 0.72 eV below the conduction-band bottom. (−1/−2) isn't settled, and came out 0.72 eV above the valence-band top and 0.41 eV below the conduction-band bottom. No positive state was found to be stable in the gap (though the crossing (+2/0) lies only 0.02 eV inside the valence band).", "Counting from the valence-band top, the study from r²SCAN+rVV10's energies, in the same gap, has (0/−1) at 0.37 eV; (−1/−2) at 0.59 eV.", "At a charge of 0, its 4 nearest Ga (at first 2.43 Å away) move about 0.3 Å inwards. At a charge of −1, with one unpaired electron and 41% of the atoms' spin on two Ga and two Ge, one Ga atom nearby moves 1.8 Å towards the site, and then has 3 Ga at 2.50 to 2.73 Å and 1 Ge at 2.76 Å. At a charge of −2, its 4 nearest Ga (at first 2.43 Å away) move about 0.6 Å inwards.", "At a charge of −1 a carrier has a wide orbital, which in so small a cell gains up to 0.10 eV too much by exchange with itself, so it may be bound that much less."]}, "run_times": {"this_property": ["Our DFT code, r²SCAN single point, 2 runs (8 atoms): 12 s (75 k-points) and 16 s (200 k-points) on 4 vCPUs (Intel Xeon).", "Our DFT code, r²SCAN single point with band energies, 3 runs (8 atoms): from 6 s (5×5×5 k-mesh, bands at 4 k-points) to 23 s (147 k-points, bands at 3 k-points) on 4 vCPUs, summing to 51 s.", "Our DFT code, HSE06 single point with band energies (8 atoms, 75 k-points, bands at 3 k-points): 58 s on 16 vCPUs (AMD EPYC).", "Our DFT code, r²SCAN DFPT Γ-point phonons, permittivity and Born charges with their ground state (8 atoms, 200 k-points, further k-points of its own for the field's response): 3.3 min on 4 vCPUs (AMD EPYC 9R45).", "pydefect, finite-size charge corrections, 33 runs: 2 to 3 s each on 4 vCPUs, summing to 83 s.", "Our DFT code, HSE06 single point of the perfect supercell for the step to the valence-band top (48 atoms, 1 k-point): 27 s on 16 vCPUs (Intel Xeon).", "Our DFT code, HSE06 single point with band edges for the step to the valence-band top (8 atoms, 125 k-points): 24 s on 16 vCPUs (Intel Xeon).", "Its runs, timed or not, include those on the perfect crystal, and the semilocal search for the defect's structures."]}}